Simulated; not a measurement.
{"formula": "NaLiTcF6", "space_group": "P-31c", "property": "relaxed structure and formation energy", "method": {"name": "r²SCAN", "program": "dft", "known_error": "On oxides and halides in our tests, it missed measured formation enthalpies by 0.07 eV per atom and volumes by 1% on average. Its competing phases and elements may have used any of our builds. Put on one zero, their energies agreed within 0.13 meV per atom in nine of ten, but about one magnetic run in fifty ended in another state."}, "notes": ["A learned potential took the relaxation's first steps, and DFT finished it. No distortion of lower symmetry was looked for, except any that an order of spins or orbitals brings, so the crystal may be unstable against one.", "The hull is built from a list of measured and predicted phases of these elements, in the same method. Most of those were relaxed by a learned potential and then loosely by DFT, which in a few left the potential's cell as it was.", "In our tests the cohesive energies of 22 transition metals missed by 0.4 eV per atom on average, and a compound carries its elements' errors in proportion.", "The density takes Tc's mass number as 98.", "The formation energy is relative to bcc Na, bcc Li, hcp Tc and F₂ molecules.", "Our list of phases has no other structure of this formula, so none was compared.", "Technetium has no stable isotope, so this crystal is radioactive.", "r²SCAN can choose the wrong magnetic order, or give one to a crystal that really has none."], "caution": "Some of these results are doubtful; see the notes after them.", "values": {"formation_energy_eV_per_atom": -2.811, "energy_above_hull_meV_per_atom": 8, "cohesive_energy_eV_per_atom": 4.39, "band_gap_eV": 2.85, "gap_is_direct": false, "least_direct_gap_eV": 4.25, "density_g_per_cm3": 3.53, "volume_Å3_per_atom": 12.63, "magnetic_order": "ferromagnetic", "kind_of_order_is_decided_in_this_method": false, "net_moment_μB_per_formula_unit": 3.0, "dimensions_of_bonding": 3, "is_polar": false, "nearest_neighbours_Å": {"Tc–F": 1.94, "Li–F": 2.03, "Na–F": 2.3}, "neighbours": {"Na": "6 F at 2.30 Å [NaF₆ octahedron]", "Li": "6 F at 2.03 Å [LiF₆ octahedron, angles 80 to 95°]", "Tc": "6 F at 1.94 Å [TcF₆ octahedron, angles 84 to 93°]", "F": "1 Tc at 1.94 Å, 1 Li at 2.03 Å and 1 Na at 2.30 Å"}, "shortest_distances_of_other_pairs_Å": {"Li–Tc": 3.0, "Na–Li": 3.86, "Na–Tc": 3.86}, "lowest_mixture_of_other_formulas": [{"formula": "Li2TcF6", "space_group": "P4_2/mnm", "share_of_atoms": 0.5, "formation_energy_eV_per_atom": -2.84, "structure_is_by_analogy": true}, {"formula": "Na2TcF6", "space_group": "P4_2/mnm", "share_of_atoms": 0.5, "formation_energy_eV_per_atom": -2.798, "structure_is_from": "OQMD"}], "energy_above_that_mixture_meV_per_atom": 8}, "structure": {"cell": {"a": 5.189, "c": 9.749}, "sites": [["Na", "2b", 0, 0, 0], ["Li", "2c", "1/3", "2/3", 0.25], ["Tc", "2d", "2/3", "1/3", 0.25], ["F", "12i", 0.0121, 0.362, 0.6407]], "relaxed_in": "r²SCAN", "before_relaxation": {"source": "a calculated one from the Alexandria database", "space_group": "P-31c", "cell": {"a": 5.304, "c": 9.932}, "sites": [["Na", "2b", 0, 0, 0], ["Li", "2c", "1/3", "2/3", 0.25], ["Tc", "2d", "2/3", "1/3", 0.25], ["F", "12i", 0.0148, 0.3646, 0.6412]]}}, "notes_on_the_results": {"notes": ["The lowest orders that were compared lie within 1 meV per magnetic atom of each other, so in this method the crystal would order only below about 10 K, if at all, unless other pairs of spins couple more strongly.", "Through its 6 F, Na shares corners with 6 Li and 6 Tc. Through its 6 F, Li shares edges with 3 Tc, and corners with 6 Na. Through its 6 F, Tc shares edges with 3 Li, and corners with 6 Na.", "The magnetic order is undecided, since the lowest states are too close to rank with confidence.", "The band gap runs from the top of the valence bands at a point near k = (0.5, 0, 0.3) in the majority spin to the bottom of the conduction bands at Γ in the other. The least direct gap within one spin lies at a point near k = (0.51, −0.02, 0.2). Here k is in the reciprocal axes of the conventional cell.", "Without a U, the gap in r²SCAN of a compound with moments on an open d shell can be several times too narrow."]}, "run_times": {"relaxation_and_ground_state": ["The learned potential PET-MAD, first guess at the structure, which DFT may not use (18 atoms): 9 s on 4 vCPUs (AMD EPYC).", "r²SCAN single point, 6 runs (18 atoms): from 10 s (48 k-points, light settings) to 20 s (48 k-points, spin-polarised, light settings) on 4 vCPUs (Intel Xeon), summing to 87 s.", "r²SCAN single point, 6 runs (spin-polarised): from 8 s (36 atoms, 24 k-points, light settings) to 17 s (36 atoms, 48 k-points, light settings) on 16 vCPUs (Intel Xeon), summing to 63 s.", "r²SCAN relaxation (18 atoms, 48 k-points, spin-polarised, 5 steps): 8 s on 16 vCPUs (Intel Xeon).", "r²SCAN single point with band energies, 2 runs (18 atoms, 196 k-points, spin-polarised): 8 s (bands at 16 k-points) and 9 s (bands at 53 k-points) on 16 vCPUs (Intel Xeon).", "Together these used 30 vCPU-minutes."]}}